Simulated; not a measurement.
{"material": "amorphous SiO₂/largely crystalline HfO₂ with an oxide layer of 50% Lu and 50% Nb, at 3.6×10¹⁴ cations/cm²", "family": "thinner and thicker dipole layers between amorphous silica and largely crystalline hafnia", "design": {"dopant": "Lu", "codopant": "Nb", "share": 50, "cations": 4}, "added_cations_1e14_per_cm2": {"Lu": 1.81, "Nb": 1.81}, "method": "Learned potentials made this structure. NEP89 quenched the two films, and PET-MAD relaxed them, and then, with every mass set to 25 u, melted the middle of the stack at 5000 K, held it at 3200 K for 4.5 ps, cooled it to 1400 K in 9 ps and then to 100 K, and relaxed it. r²SCAN at 500 eV (PAW, Γ point, dipole correction) then relaxed it for up to 12 steps, towards 0.12 eV/Å. Atoms tagged 0 stayed where the potentials put them, and those tagged 2 moved as one body. The undoped stacks' and crystalline oxides' values were calculated beforehand in the DFT code, with the same PAW files. A threshold shift is the vacuum step of a blank, which is the same stack with a layer of HfO₂, less this stack's. The blank's layer has as many cations as this one. What HSE06 adds to the blank is taken from a blank with eight. No cell was tested for whether bonds still join the silica to the hafnia.", "check_against_measurements": "At this dose the method failed its check. With La, Al and Y, mean shifts from the blank were 0.165 V off, where predicting no shift gives 0.166, though the three came out in the measured order. From the stack with no layer, which wasn't the check's zero, they were 0.05 V off. The measured values were interpolated or scaled from other doses, and the other elements and quantities are unchecked at this one. No measured shift was compared for Lu. No measured shift was compared for Nb.", "limits": "There is no silicon channel, gate metal or fixed charge, and the layer was put at the interface by hand. The potentials have no explicit long-range electrostatics. PET-MAD's energies favour large dipoles more than r²SCAN's do, so it probably exaggerates differences between layers. The slab's free faces can set its gap. The melt's height is fixed by an assumed volume for each oxide, which the added thickness mostly repeats.", "note": "This is one small glass. Its step scatters from glass to glass by 0.6 to 1.2 V, depending on the layer, so only the mean of many is a prediction. A state's shares are as the DFT code divides it among the atoms, and another division would give other shares.", "zero_of_the_shifts": "The blank only adds HfO₂ to HfO₂, which should shift nothing, yet its vacuum step lies 0.21 ± 0.05 V from that of the stack with no layer, for an unknown cause. So the zero of these shifts is unsure by about that much, and those from the blank were mostly more negative than the measured ones. This layer's mean shift is negative from the blank and positive from the stack with no layer, so the calculation doesn't show which way it moves a threshold.", "threshold_shift_of_all_cells_V": {"mean": -0.045, "standard_error": 0.076, "cells": 127, "mean_from_the_stack_with_no_layer": 0.175}, "r2SCAN": {"vacuum_step_hafnia_less_silica_eV": -1.167, "slab_gap_eV": 3.214, "highest_filled_state_shares": {"O": 0.93, "Si": 0.0, "Hf": 0.03, "Nb": 0.0, "Lu": 0.03}, "lowest_empty_state_shares": {"O": 0.34, "Si": 0.0, "Hf": 0.06, "Nb": 0.6, "Lu": 0.0}, "threshold_shift_V": -0.446, "largest_force_left_eV_per_angstrom": 0.222, "dopants": {"Lu": {"effective_coordination_number": 4.38, "oxygen_bond_angstrom": 2.15, "share_of_its_oxygens_on_Si": 0.12, "share_of_its_oxygens_on_Hf": 0.88}, "Nb": {"effective_coordination_number": 5.5, "oxygen_bond_angstrom": 1.972, "share_of_its_oxygens_on_Si": 0.09, "share_of_its_oxygens_on_Hf": 0.91}}, "Si_O_Si_bridges": 45, "oxygens_on_one_Si": 6, "O_O_bonds": 0}, "structure_from_the_learned_potentials": {"cell_angstrom": [10.5, 10.5, 28.0], "elements": "O O O O O O Si O O O O Si O Si O O O O O O Si Si O O O Si O O Si Si O O Si O O O Si Si O O O Si O Si O Si O O O O O Si Si Si O O Si Si O Si O Si O Si O O O Si O O O Si O Hf Hf O O Hf O Hf Hf O O Hf O O Hf O O O O O Hf Hf Hf O O O O O O Hf O Hf O O O Hf O Hf O Hf Hf Hf O O Hf O O O O O O Hf O O O O O O O O Hf O O O Hf Hf O O Hf Hf O O Nb Lu O O Lu O O O O O Nb O", "tags": "011100101001001010101011100101000010110010110100011001110010010011011101122211221122222221111111222122221222111221111121211112221121122121222111111111111111", "positions_angstrom": [[5.513, 0.102, 5.702], [9.707, 0.735, 10.075], [10.128, 6.86, 12.613], [6.368, 7.407, 10.674], [1.048, 9.253, 6.466], [4.401, 6.578, 8.59], [4.308, 3.672, 9.87], [0.268, 1.223, 5.661], [6.714, 1.564, 12.528], [9.171, 1.807, 7.647], [7.974, 6.078, 5.533], [3.748, 2.137, 12.752], [6.774, 4.021, 6.511], [9.333, 6.546, 8.274], [8.372, 10.244, 12.124], [2.059, 8.61, 8.779], [10.02, 8.776, 10.82], [5.366, 3.629, 8.593], [9.517, 6.475, 9.894], [2.837, 3.448, 9.152], [5.186, 7.651, 9.542], [8.251, 4.642, 6.311], [4.467, 5.107, 10.614], [7.106, 7.244, 13.439], [6.139, 4.601, 12.507], [6.03, 10.327, 8.716], [4.247, 4.987, 6.548], [6.449, 0.224, 10.224], [10.263, 1.562, 8.799], [2.406, 8.27, 10.289], [8.074, 7.434, 7.72], [4.642, 2.486, 6.294], [9.298, 1.867, 6.027], [9.106, 3.44, 5.589], [0.391, 0.336, 12.512], [2.879, 0.58, 6.201], [6.822, 0.141, 11.814], [1.966, 4.224, 12.907], [4.71, 0.629, 8.175], [7.489, 8.835, 5.606], [3.296, 0.565, 12.64], [4.408, 0.924, 6.585], [1.496, 7.031, 10.781], [1.922, 0.455, 11.784], [7.22, 0.104, 7.662], [4.745, 5.355, 12.204], [5.75, 8.758, 8.479], [9.016, 5.047, 7.7], [2.831, 7.26, 6.645], [1.807, 1.645, 10.732], [1.974, 9.542, 11.124], [1.318, 0.357, 6.581], [1.547, 7.996, 7.372], [1.573, 3.146, 10.146], [3.461, 4.811, 12.999], [1.422, 4.207, 11.363], [7.268, 7.373, 6.286], [4.265, 6.544, 6.968], [5.968, 9.394, 12.427], [5.257, 3.793, 6.98], [1.049, 0.831, 8.118], [6.09, 7.78, 12.279], [5.643, 7.14, 6.326], [7.098, 10.354, 6.05], [4.271, 2.658, 11.244], [3.992, 8.219, 10.467], [0.276, 7.023, 7.654], [9.758, 10.252, 11.349], [4.757, 6.921, 12.618], [0.211, 3.042, 9.31], [8.124, 0.929, 5.389], [10.381, 7.209, 11.075], [5.294, 1.827, 17.806], [0.311, 1.93, 22.18], [0.312, 7.185, 22.179], [5.564, 3.084, 22.602], [1.079, 4.87, 14.023], [5.891, 3.624, 17.016], [9.065, 8.335, 22.603], [9.062, 9.77, 21.075], [0.418, 0.572, 18.163], [5.54, 7.31, 18.904], [2.056, 8.333, 22.605], [7.311, 7.187, 22.184], [7.311, 0.681, 20.594], [3.81, 0.681, 20.592], [2.061, 4.52, 21.082], [5.562, 8.335, 22.611], [9.062, 5.893, 22.552], [7.661, 2.63, 17.99], [9.006, 10.284, 18.857], [2.151, 7.157, 18.352], [3.768, 5.876, 18.39], [2.172, 8.57, 16.805], [7.186, 0.796, 18.464], [7.562, 4.998, 16.921], [7.315, 3.407, 20.787], [3.811, 5.932, 20.597], [0.314, 5.924, 20.599], [9.506, 0.138, 16.352], [0.313, 3.398, 20.79], [3.811, 7.183, 22.183], [5.558, 0.643, 22.549], [2.06, 9.768, 21.074], [1.53, 0.047, 16.351], [0.311, 8.648, 20.78], [2.064, 5.891, 22.553], [5.563, 4.524, 21.078], [2.01, 4.772, 18.925], [3.724, 0.68, 18.476], [5.932, 4.913, 15.108], [5.561, 9.772, 21.08], [9.065, 4.522, 21.081], [7.377, 6.111, 18.571], [5.677, 4.714, 18.828], [2.28, 1.909, 18.155], [9.12, 3.543, 16.786], [5.535, 9.985, 19.018], [2.059, 3.08, 22.61], [6.864, 7.384, 16.677], [3.812, 3.406, 20.793], [2.072, 9.945, 18.942], [8.826, 7.468, 18.561], [0.036, 6.474, 14.53], [3.992, 9.767, 17.002], [9.06, 0.64, 22.547], [3.812, 8.655, 20.794], [0.311, 0.674, 20.596], [6.966, 9.847, 17.018], [9.082, 4.926, 18.978], [7.31, 5.934, 20.599], [7.382, 2.789, 15.532], [8.821, 8.825, 16.957], [9.062, 3.083, 22.607], [5.56, 5.893, 22.552], [0.082, 2.771, 15.536], [7.312, 1.937, 22.176], [0.205, 6.427, 18.514], [7.31, 8.655, 20.793], [2.06, 0.638, 22.546], [3.81, 1.933, 22.178], [6.513, 3.108, 13.769], [4.699, 2.438, 14.007], [8.735, 5.119, 14.612], [5.446, 8.541, 17.49], [1.724, 3.62, 17.11], [0.253, 8.443, 17.539], [9.024, 7.576, 15.408], [0.292, 0.857, 14.89], [10.333, 2.469, 18.012], [1.474, 7.676, 15.191], [3.867, 4.345, 17.018], [2.233, 2.639, 13.242], [0.113, 5.266, 16.832], [7.317, 6.196, 15.044], [4.091, 7.314, 16.81]]}, "structure_after_r2SCAN": {"cell_angstrom": [10.5, 10.5, 28.0], "elements": "O O O O O O Si O O O O Si O Si O O O O O O Si Si O O O Si O O Si Si O O Si O O O Si Si O O O Si O Si O Si O O O O O Si Si Si O O Si Si O Si O Si O Si O O O Si O O O Si O Hf Hf O O Hf O Hf Hf O O Hf O O Hf O O O O O Hf Hf Hf O O O O O O Hf O Hf O O O Hf O Hf O Hf Hf Hf O O Hf O O O O O O Hf O O O O O O O O Hf O O O Hf Hf O O Hf Hf O O Nb Lu O O Lu O O O O O Nb O", "tags": "011100101001001010101011100101000010110010110100011001110010010011011101122211221122222221111111222122221222111221111121211112221121122121222111111111111111", "positions_angstrom": [[5.513, 0.102, 5.702], [9.702, 0.651, 10.02], [10.02, 6.537, 12.505], [6.31, 7.456, 10.666], [1.048, 9.253, 6.466], [4.401, 6.578, 8.59], [4.304, 3.698, 9.861], [0.268, 1.223, 5.661], [6.885, 1.718, 12.326], [9.171, 1.807, 7.647], [7.974, 6.078, 5.533], [3.831, 2.106, 12.682], [6.774, 4.021, 6.511], [9.333, 6.546, 8.274], [8.408, 10.271, 12.159], [2.059, 8.61, 8.779], [9.97, 8.687, 10.928], [5.366, 3.629, 8.593], [9.49, 6.437, 9.87], [2.837, 3.448, 9.152], [5.151, 7.675, 9.526], [8.251, 4.642, 6.311], [4.37, 5.141, 10.609], [7.012, 7.422, 13.345], [6.076, 4.878, 12.497], [6.03, 10.327, 8.716], [4.247, 4.987, 6.548], [6.53, 0.249, 10.177], [10.263, 1.562, 8.799], [2.368, 8.263, 10.294], [8.074, 7.434, 7.72], [4.642, 2.486, 6.294], [9.298, 1.867, 6.027], [9.106, 3.44, 5.589], [0.389, 0.358, 12.435], [2.879, 0.58, 6.201], [6.88, 0.225, 11.763], [1.96, 4.184, 12.926], [4.71, 0.629, 8.175], [7.489, 8.835, 5.606], [3.358, 0.544, 12.546], [4.408, 0.924, 6.585], [1.473, 7.011, 10.78], [1.95, 0.454, 11.761], [7.22, 0.104, 7.662], [4.622, 5.501, 12.184], [5.75, 8.758, 8.479], [9.016, 5.047, 7.7], [2.831, 7.26, 6.645], [1.836, 1.628, 10.692], [1.913, 9.523, 11.132], [1.318, 0.357, 6.581], [1.547, 7.996, 7.372], [1.578, 3.138, 10.151], [3.357, 4.956, 13.0], [1.39, 4.169, 11.39], [7.268, 7.373, 6.286], [4.265, 6.544, 6.968], [5.921, 9.551, 12.36], [5.257, 3.793, 6.98], [1.049, 0.831, 8.118], [5.974, 7.926, 12.223], [5.643, 7.14, 6.326], [7.098, 10.354, 6.05], [4.344, 2.667, 11.19], [3.958, 8.265, 10.433], [0.276, 7.023, 7.654], [9.772, 10.208, 11.319], [4.624, 7.082, 12.584], [0.197, 3.028, 9.34], [8.124, 0.929, 5.389], [10.352, 7.111, 11.069], [4.817, 1.674, 17.374], [-0.178, 1.813, 21.803], [-0.178, 7.068, 21.801], [5.074, 2.966, 22.224], [1.032, 4.629, 14.13], [5.452, 3.491, 16.673], [8.576, 8.218, 22.226], [8.573, 9.653, 20.697], [-0.104, 0.378, 17.838], [5.057, 7.222, 18.55], [1.567, 8.216, 22.227], [6.822, 7.069, 21.806], [6.821, 0.564, 20.216], [3.321, 0.564, 20.214], [1.572, 4.402, 20.704], [5.072, 8.217, 22.234], [8.572, 5.775, 22.174], [7.092, 2.563, 17.812], [8.478, 10.083, 18.508], [1.686, 7.071, 18.046], [3.295, 5.771, 18.017], [1.713, 8.484, 16.508], [6.692, 0.673, 18.095], [7.194, 4.912, 16.59], [6.825, 3.29, 20.41], [3.322, 5.815, 20.219], [-0.175, 5.806, 20.222], [8.95, -0.04, 16.064], [-0.176, 3.281, 20.412], [3.321, 7.066, 21.806], [5.069, 0.526, 22.171], [1.571, 9.651, 20.696], [0.996, -0.113, 15.976], [-0.178, 8.53, 20.403], [1.575, 5.773, 22.176], [5.074, 4.406, 20.7], [1.538, 4.66, 18.517], [3.226, 0.616, 18.087], [5.551, 4.801, 14.917], [5.072, 9.654, 20.702], [8.576, 4.404, 20.703], [6.875, 6.019, 18.204], [5.193, 4.621, 18.449], [1.783, 1.796, 17.652], [8.68, 3.402, 16.715], [5.045, 9.879, 18.636], [1.57, 2.963, 22.232], [6.398, 7.273, 16.349], [3.322, 3.289, 20.415], [1.608, 9.83, 18.556], [8.36, 7.328, 18.282], [-0.26, 6.161, 14.446], [3.506, 9.688, 16.628], [8.571, 0.523, 22.17], [3.323, 8.537, 20.417], [-0.179, 0.557, 20.218], [6.47, 9.715, 16.641], [8.638, 4.773, 18.602], [6.821, 5.816, 20.222], [7.128, 2.642, 15.388], [8.315, 8.639, 16.666], [8.572, 2.965, 22.229], [5.07, 5.775, 22.174], [-0.379, 2.629, 15.356], [6.822, 1.82, 21.799], [-0.243, 6.323, 18.187], [6.821, 8.538, 20.415], [1.571, 0.521, 22.168], [3.321, 1.816, 21.8], [6.654, 3.242, 13.574], [4.848, 2.422, 13.856], [8.216, 4.816, 14.132], [4.958, 8.457, 17.129], [1.35, 3.553, 16.597], [-0.227, 8.336, 17.23], [8.658, 7.15, 15.302], [-0.306, 0.735, 14.629], [9.753, 2.211, 17.867], [1.051, 7.497, 14.929], [3.43, 4.254, 16.634], [2.348, 2.627, 13.194], [-0.304, 5.141, 16.492], [6.951, 6.056, 14.714], [3.603, 7.215, 16.463]]}, "run_times": ["melt and quench of 2 cells with the learned potential PET-MAD, 64 runs (156 atoms): 2,317 to 8,830 s each on 4 vCPUs (AMD EPYC, Intel Xeon).", "r²SCAN relaxation, 128 runs (156 atoms): 82 to 700 s each on 16 vCPUs (AMD EPYC, Intel Xeon).", "HSE06 single point, 4 runs (156 atoms): 394 to 645 s each on 16 vCPUs (AMD EPYC, Intel Xeon)."]}